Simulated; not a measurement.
{"formula": "Na4MnNp3Se8", "space_group": "R-3m", "property": "magnetic ground state among collinear orders", "method": {"name": "r²SCAN+rVV10", "program": "dft", "known_error": "On compounds of Ce, Yb and the actinides in our tests, it told rightly whether a magnet has a net moment or is an antiferromagnet in 29 of 41, and gave moments to 30 of 43 that have no magnetic order."}, "notes": ["The moments are spins alone, and a site's is that within a sphere whose radius is about 0.4 of its atom's shortest bond.", "A label such as Se1 counts that element's sites, in the structure's order.", "The values with spin–orbit coupling rest on a further run, with no atom moved and the spins started along c. All the others leave it out. A small change in an actinide's spin doesn't show that the coupling matters little.", "A partly filled 5f shell has several states in r²SCAN, and a calculation can end in one that is up to 0.1 eV per atom above the lowest, with another gap and another ranking of the magnetic orders.", "The moments on neptunium are the spins alone, without the orbital moment, which opposes the spin and is usually as large or larger. The real moments on neptunium, and their order, may be quite different, or they may vanish.", "Plain r²SCAN's moments in the antiferromagnetic metals that we tested were about right where the measured ones are large, but 1 to 2 μB too high where those are about 2 μB or less. Plain r²SCAN also gives moments, small or large, to many metals that have no magnetic order.", "Without a U, r²SCAN+rVV10 can turn an insulating sulfide or selenide with moments into a metal, as r²SCAN did GaV₄S₈ in our tests, though most such metals had no gap in HSE06 either."], "caution": "Some of these results are doubtful; see the notes after them.", "values": {"magnetic_order": "antiferromagnetic", "kind_of_order_is_decided_in_this_method": false, "net_moment_μB_per_formula_unit": 0.0, "site_moments_μB": {"Mn": [4.5, -4.5], "Np": [3.5, -3.5], "Se1": [0.06, -0.06], "Se2": [0.07, -0.07]}, "with_spin_orbit": {"sizes_of_spin_moments_μB": {"Mn": 4.5, "Np": 3.35}}, "without_it_on_the_same_k_points": {"sizes_of_spin_moments_μB": {"Mn": 4.5, "Np": 3.5}}, "list_of_orders": [{"order": "the ground state's order (spins opposed in all of the Mn–Np pairs at 4.12 Å, all at 4.14 Å and none at 7.25 Å)", "energy_meV_per_magnetic_atom": -52}, {"order": "Mn opposed to Np (spins opposed in all of the Mn–Np pairs at 4.12 Å, all at 4.14 Å and all at 7.25 Å)", "energy_meV_per_magnetic_atom": -51}, {"order": "spins opposed in none of the Mn–Np pairs at 4.12 Å, none at 4.14 Å and all at 7.25 Å", "energy_meV_per_magnetic_atom": -42}, {"order": "spins opposed in none of the Mn–Np pairs at 4.12 Å, all at 4.14 Å and 2/3 at 7.25 Å", "energy_meV_per_magnetic_atom": -20}, {"order": "parallel spins", "energy_meV_per_magnetic_atom": 0}]}, "structure": {"cell": {"a": 8.231, "c": 20.677}, "sites": [["Na", "3a", 0, 0, 0], ["Na", "9e", 0.5, 0, 0], ["Mn", "3b", 0, 0, 0.5], ["Np", "9d", 0.5, 0, 0.5], ["Se", "6c", 0, 0, 0.2466], ["Se", "18h", 0.1626, 0.8374, 0.5771]], "relaxed_in": "r²SCAN+rVV10", "starting_structure": "a calculated one from the Alexandria database"}, "ground_state": {"method": "r²SCAN+rVV10", "program": "dft", "energy_above_hull_meV_per_atom": 3}, "notes_on_the_results": {"notes": ["By their coarse meshes of k-points, the list's energies can be several meV off.", "The magnetic order is undecided, since the lowest states are too close to rank with confidence. One of them has a net moment of 6.0 μB per formula unit, and the values are for another. Spins are opposed in all of the Mn–Np pairs at 4.12 Å and in none of the Np–Np pairs at 4.12 Å.", "This is the lowest state found from 17 collinear starts. The list's distances and energies, per Mn or Np atom, are from rougher runs with fewer k-points, on one structure close to the final one. With the two compared states relaxed and with the full k-points, this state lies 56 meV per Mn or Np atom below parallel spins. The list leaves out further states, from −8.1 up.", "Parallel spins weren't found with it split alike, so the difference between the two isn't a coupling of spins alone.", "The ground state's Fermi level lies about 0.3 eV below a gap of about 0.8 eV, with 2 holes between them for every 32 atoms. r²SCAN puts the filled 5f levels of neptunium too high and the empty ones too low, which can close a gap."]}}